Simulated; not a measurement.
{"property": "migration barrier of a dopant or an impurity", "host": "Rh", "host_structure": "fcc", "guest": "N", "defect": "interstitial N", "definition": "The highest point of the lowest path that was found on which the guest can travel without end in at least one direction, counted from the defect's lowest form (a form is a relaxed local minimum). As for diffusion in equilibrium, the path needn't pass through that form, though a guest that starts there has to get out of it first. The guest may take a host atom's site while that atom stays beside it (within 3.3 Å for the lowest form, unless the path has a lower one, and about 4.7 Å on the way). It leaves out the energy to form the defect, and any trapping at others.", "method": "Plane-wave PAW DFT in our DFT code, on the host's r²SCAN lattice, with the supercell fixed and all atoms free. Forms were relaxed from many starts and joined by climbing-image elastic bands, in r²SCAN at 420 eV, in 108 sites with 2×2×2 k-points. In all it took 12 relaxations and 9 bands in r²SCAN. r²SCAN's barrier is from single points on the deciding structures, at 520 eV with 4×4×4 k-points. It has no spin polarisation. There is no zero-point, thermal, spin–orbit or added dispersion term.", "known_errors": "r²SCAN missed 13 measured barriers of H, C, N and O in elemental metals by 0.18 eV on average (at worst 0.60 too high). No compound was checked. The search can miss a lower form or path. A second one, with other random starts and twice the effort, moved 3 of 97 barriers by over 0.1 eV. VASP, on the same structures, came within 0.02 eV of 18 r²SCAN barriers of closed-shell defects in hosts with a gap, on average, and 0.11 at worst.", "migration_barrier_eV": {"r2SCAN": 1.26}, "r2SCAN_barrier_is_for_travel": "in all three dimensions", "directions": {"about": "These are r²SCAN's as relaxed, and those by extent count from form A. Directions and planes are in the conventional cell, and stand for their equivalents, which together may span more dimensions than one path does. All but the lowest had a lighter search, and so are upper bounds.", "r2SCAN_barriers_by_extent_of_travel_eV": {"in all three dimensions": 1.22}}, "path": {"about": "Structures and energies here are r²SCAN's as relaxed, before the final single points, and energies count from form A. A letter stands for all of a form's copies by symmetry, and a hop may be taken either way. Up to five of the lowest forms are listed, with those on the path. Other atoms than those named may lie well off their sites.", "forms": {"A": {"r2SCAN_energy_eV": 0.0, "is": "N between the sites. Nearest to the guest are 6 Rh at 2.00 to 2.01 Å."}, "B": {"r2SCAN_energy_eV": 0.16, "is": "N between the sites. Nearest to the guest are 4 Rh at 1.86 Å."}}, "hops": [{"hop": 1, "between": ["A", "B"], "largest_moves": "N by 1.6 Å", "r2SCAN_energies_along_it_eV": [0.0, 0.49, 1.22, 0.8, 0.31, 0.16], "is_the_highest": true}], "a_sequence_of_hops_that_repeats": [1, 1], "at_the_highest_saddle": "Nearest to the guest are 3 Rh at 1.82 Å."}, "r2SCAN_as_relaxed_by_sites_in_the_supercell_eV": {"108": 1.22}, "structures": {"about": "The cells are the host's r²SCAN ones. The atoms are those within 4.5 Å of the guest, in Å from it, as r²SCAN relaxed them. The saddle needn't lie beside the lowest form.", "space_group": "Fm-3m (225)", "conventional_cell_ang": [[3.8, 0.0, 0.0], [0.0, 3.8, 0.0], [0.0, 0.0, 3.8]], "supercell_ang": [[0.0, 0.0, 11.4], [11.4, 0.0, 0.0], [0.0, 11.4, 0.0]], "lowest_form": ["N 0.00 0.00 0.00", "Rh -2.00 0.00 0.00", "Rh 0.00 -2.00 0.00", "Rh 0.00 0.00 2.00", "Rh 0.00 0.00 -2.00", "Rh 0.00 2.01 0.00", "Rh 2.01 0.00 0.00", "Rh -1.93 -1.93 1.93", "Rh -1.93 -1.93 -1.93", "Rh -1.93 1.93 1.93", "Rh -1.93 1.93 -1.93", "Rh 1.93 -1.93 1.93", "Rh 1.93 -1.93 -1.93", "Rh 1.93 1.93 1.93", "Rh 1.93 1.93 -1.93", "Rh -3.81 -1.91 0.00", "Rh -1.91 -3.81 0.00", "Rh -3.81 0.00 1.91", "Rh 0.00 -3.81 1.91", "Rh -3.81 0.00 -1.91", "Rh 0.00 -3.81 -1.91", "Rh -3.81 1.91 0.00", "Rh -1.91 0.00 3.81", "Rh 0.00 -1.91 3.81", "Rh 1.91 -3.81 0.00", "Rh -1.91 0.00 -3.81", "Rh 0.00 -1.91 -3.81", "Rh -1.91 3.81 0.00", "Rh 0.00 1.91 3.81", "Rh 1.91 0.00 3.81", "Rh 0.00 3.81 1.91", "Rh 0.00 1.91 -3.81", "Rh 3.81 -1.91 0.00", "Rh 1.91 0.00 -3.81", "Rh 0.00 3.81 -1.91", "Rh 3.81 0.00 1.91", "Rh 3.81 0.00 -1.91", "Rh 1.91 3.81 0.00", "Rh 3.81 1.91 0.00"], "highest_saddle": ["N 0.00 0.00 0.00", "Rh -1.62 0.59 -0.59", "Rh 0.59 0.59 1.62", "Rh 0.59 -1.62 -0.59", "Rh -1.41 -1.41 1.41", "Rh 0.50 0.50 -2.43", "Rh 0.50 2.43 -0.50", "Rh 2.43 0.50 -0.50", "Rh -1.43 -1.43 -2.41", "Rh -1.43 2.41 1.43", "Rh 2.41 -1.43 1.43", "Rh -3.33 -1.43 -0.51", "Rh -3.33 0.51 1.43", "Rh -1.43 -3.34 -0.51", "Rh -1.43 0.51 3.34", "Rh 0.51 -3.34 1.43", "Rh 0.51 -1.43 3.34", "Rh -1.44 2.43 -2.43", "Rh 2.43 -1.44 -2.43", "Rh 2.43 2.43 1.44", "Rh 2.40 2.40 -2.40", "Rh -3.36 0.50 -2.45", "Rh -3.36 2.45 -0.50", "Rh 0.50 -3.37 -2.45", "Rh 0.50 2.45 3.37", "Rh 2.45 -3.37 -0.50", "Rh 2.45 0.50 3.37"]}, "warnings_in_any_run_including_those_set_aside": {"cutoff_below_recommended": "The cutoff of 420 eV is below the recommended 500 eV.", "neb_end_point": "The last end point is at least 0.125 eV higher than another geometry on the same side of the energy maximum, so the barrier from this end point is underestimated."}, "run_times": ["a stretch of the search, which is many r²SCAN relaxations and elastic bands, in our DFT code, 2 runs (109 atoms): 2,198 to 6,256 s each on 16 vCPUs (AMD EPYC).", "r²SCAN single point, at the higher cutoff and on the finer mesh, in our DFT code, 3 runs (109 atoms): 321 to 397 s each on 16 vCPUs (AMD EPYC)."]}